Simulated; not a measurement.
{"formula": "HfCo2", "space_group": "Fd-3m", "property": "relaxed structure and ground state", "method": {"name": "rVV10", "program": "VASP 6.6.1", "in_general": "The crystal is relaxed with density functional theory in VASP, a plane-wave PAW code, using rVV10, a nonlocal van der Waals functional, with spin. DFT starts from a learned potential's guess (PET-MAD or PET-OMat) where that lies near the starting structure, and from the starting structure too where the guess goes far. A few collinear magnetic orders are tried wherever a moment survives, and the relaxation keeps the starting symmetry unless such an order lowers it. All this is at 0 K, for perfectly ordered crystals, without zero-point energy, spin–orbit coupling or a Hubbard U. VASP gives the energies, forces and stresses, and our own optimiser moves the atoms and the cell, with the stress corrected for the finite cutoff."}, "values": {"volume_Å3_per_atom": 13.64, "density_g_per_cm3": 12.02, "formation_energy_eV_per_atom": -0.373, "band_gap_eV": 0.0, "magnetic_order": "none"}, "structure": {"origin_choice": 2, "cell": {"a": 6.893}, "sites": [["Hf", "8a", 0.125, 0.125, 0.125], ["Co", "16d", 0.5, 0.5, 0.5]], "relaxed_in": "rVV10", "starting_structure": "a measured one from the Crystallography Open Database", "before_relaxation": {"space_group": "Fd-3m", "origin_choice": 2, "cell": {"a": 6.898}, "sites": [["Hf", "8a", 0.125, 0.125, 0.125], ["Co", "16d", 0.5, 0.5, 0.5]]}}, "measured": ["Measured at an unlisted temperature: a = 6.898 Å (Buschow et al., Journal of the Less-Common Metals 59, 61, 1978; COD 1524140). The relaxed volume is 0.2% smaller."], "notes_on_the_results": {"notes": ["Relaxed HfCo₂: space group Fd-3m, 6 atoms in the primitive cell, 13.64 Å³ per atom, 12.02 g/cm³", "Neighbours: Hf has 12 Co at 2.86 Å and 4 Hf at 2.98 Å. Co has 6 Co at 2.44 Å and 6 Hf at 2.86 Å [icosahedron].", "Formation energy: −0.373 eV per atom, from hcp Hf (space group P6_3/mmc) and ferromagnetic hcp Co (space group P6_3/mmc).", "Magnetism: no moments.", "This is the lowest state found from six collinear starts. On the structure relaxed from parallel spins, rougher runs with fewer k-points give the states these energies in meV per Co: parallel (0.6 μB on Co), −1.9; no moments, 0. With each relaxed and with the full k-points, none of them keeps its moments.", "Band gap (rVV10): none, so it is a metal. The density of states at the Fermi level, averaged over about 0.1 eV, is 1.56 per eV per atom."]}, "run_times": {"this_calculation": ["VASP, rVV10 single point, 12 runs: from 37 s (6 atoms, 432 k-points, light settings) to 11 min (12 atoms, 256 k-points, spin-polarised, light settings) on 16 vCPUs, summing to 30 min.", "The learned potential PET-OMat, finite-difference Hessian to precondition DFT's relaxation, 4 runs (6 atoms): 8 to 9 s each on 4 vCPUs (AMD EPYC), summing to 34 s.", "VASP, rVV10 relaxation, 4 runs (6 atoms, 6×6×6 k-mesh, spin-polarised): from 4.3 min (3 steps) to 10 min (7 steps) on 16 vCPUs (AMD EPYC), summing to 26 min.", "VASP, rVV10 single point with band energies (6 atoms, 8×8×8 k-mesh, bands at 68 k-points): 86 s on 16 vCPUs (AMD EPYC).", "Together these used 15 vCPU-hours."]}}